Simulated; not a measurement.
{"formula": "SrIrCu", "space_group": "Imma", "property": "plasma frequency and Fermi velocity", "method": {"name": "r²SCAN", "program": "The DFT code and BoltzTraP2 26.3.1", "known_error": "In our tests on 28 metals, its plasma frequencies missed the measured ones by 13% in the median and were mostly too high, most of all in the magnets Fe and FeSn, at 1.7 and 2.6 times the measured."}, "notes": ["BoltzTraP2 interpolated the bands from 729 irreducible k-points. The sums over the Fermi surface are at 300 K, without spin–orbit coupling. The plasma frequency is Drude's, unscreened. All electrons are taken to have one mean free path λ, which isn't calculated. Correlations that make electrons heavier are left out.", "These are the figures of the magnetic order that is given, and can change much with that order.", "The remaining notes are on the crystal's structure and ground state.", "The magnetic orders were compared without spin–orbit coupling, which is strong on Ir, and can change which is lowest."], "caution": "The crystal's structure or ground state is in some doubt; see the notes after the results.", "structure": {"cell": {"a": 5.354, "b": 5.456, "c": 7.651}, "sites": [["Sr", "4e", 0, 0.25, 0.6193], ["Ir", "4c", 0.25, 0.25, 0.25], ["Cu", "4a", 0, 0, 0]], "relaxed_in": "r²SCAN", "starting_structure": "a calculated one from the Alexandria database"}, "values": {"plasma_frequency_eV": 3.86, "rms_fermi_velocity_1e5_m_per_s": 4.39, "resistivity_times_mean_free_path_1e-16_ohm_m2": 16.0, "lowest_plasma_frequency_eV": 2.84, "highest_plasma_frequency_eV": 5.24, "resistivity_times_mean_free_path_along_best_axis_1e-16_ohm_m2": 9.45, "resistivity_times_mean_free_path_along_worst_axis_1e-16_ohm_m2": 25.5, "spin_polarisation_of_current_percent": 4}, "ground_state": {"method": "r²SCAN", "program": "dft", "energy_above_hull_meV_per_atom": 54, "magnetic_order": "ferromagnetic"}, "notes_on_the_results": {"notes": ["The plasma frequency is 5.24 eV along a, 3.03 along c and 2.84 along b, with a root mean square of 3.86.", "The resistivity times λ is 9.45 × 10⁻¹⁶ Ω m² along a, 23.5 along c and 25.5 along b, with a harmonic mean of 16.0.", "The mean plasma frequency is 2.78 eV for the majority spin and 2.67 eV for the minority spin, which add in squares. In these sums the two spins have 0.33 and 0.22 states per eV and atom, with root-mean-square velocities of 4.07 and 4.85 × 10⁵ m/s. With one relaxation time, the current's spin polarisation is 4%, in favour of the majority spin.", "The remaining notes are on the crystal's structure and ground state.", "DFT often gives a metal weak moments that the real one lacks, so this one's may not be real."]}, "run_times": {"this_property": ["r²SCAN single point with band energies, 5 runs (6 atoms, 10×10×10 k-mesh, spin-polarised): from 15 s (bands at 320 k-points) to 27 s (bands at 729 k-points) on 16 vCPUs (AMD EPYC), summing to 1.7 min.", "BoltzTraP2, band interpolation and Boltzmann transport, 3 runs (6 atoms, 12 bands): from 10 s (125 irreducible k-points) to 13 s (280 irreducible k-points) on 4 vCPUs (AMD EPYC), summing to 34 s.", "Together these used 30 vCPU-minutes."]}}